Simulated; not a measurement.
{"formula": "Nb3N2", "space_group": "R-3c", "property": "optical response and colour of a metal", "method": {"name": "r²SCAN", "program": "dft", "known_error": "In our tests on 21 metals, its reflectance near 633 nm missed the measured one by 4 percentage points in the median, but by 19 to 28 in copper, TiN and AuAl₂, and in an earlier test by 38 in VN."}, "notes": ["The spectrum is that of independent particles, without local fields or spin–orbit coupling. The free electrons' damping isn't calculated, but taken as 0.1 eV. The transitions between bands are smeared by 0.1 eV, and their lifetimes, which would smooth peaks and dips, are left out.", "A reflectance is a flat surface's at normal incidence, and the colour is that of its mirror reflection in daylight. They and ε are means over polarisations. The film is free-standing and has that mean ε, and the sunlight is AM1.5G. The sphere is far smaller than the wavelength, and a value for a range is a mean over photon energy.", "The lowest plasmon is taken as the first energy at which ε₁ rises through zero with an ε₂ under 2, or under 5 if that zero is sharp. The strongest peak of energy loss can lie far higher. Over 8 eV ε₁ often grazes zero, so the plasmon can be many eV wide, and another zero could have counted. Its energy hasn't been tested against measurement."], "values": {"unscreened_plasma_energy_of_free_electrons_eV": 3.88, "least_unscreened_plasma_energy_over_polarisations_eV": 3.75, "polarisation_of_plasmon_and_onset": "none, as they are those of the mean ε", "lowest_plasmon_eV": 19.04, "interband_onset_eV": null, "reflectance_percent": {"450 nm": 50, "550 nm": 50, "633 nm": 56, "650 nm": 56}, "permittivity_at_633_nm": {"ε1": 1.6, "ε2": 25}, "interband_ε2": {"0.5 eV": 35, "0.75 eV": 27, "1 eV": 30, "1.25 eV": 37, "1.5 eV": 31, "2 eV": 23, "3 eV": 16, "5 eV": 9.3}, "colour_CIELAB": {"L*": 77, "a*": 2, "b*": 2, "C*": 3}, "sunlight_absorbed_by_an_opaque_piece_percent": 44, "daylight_through_a_10_nm_film_percent": 21, "width_of_hyperbolic_range_eV": 0.0, "absorption_of_a_small_sphere_in_water_um2_per_um3": {"400 to 700 nm": 13, "700 to 1350 nm": 4.0}, "mean_interband_ε2_from_800_to_2500_nm": 31}, "structure": {"cell": {"a": 5.259, "c": 15.57}, "sites": [["Nb", "18e", 0.3263, 0, 0.25], ["N", "12c", 0, 0, 0.1605]], "relaxed_in": "r²SCAN", "starting_structure": "a calculated one from the Alexandria database"}, "ground_state": {"method": "r²SCAN", "program": "dft", "energy_above_hull_meV_per_atom": 34, "magnetic_order": "none"}, "notes_on_the_results": {"notes": ["The free electrons' plasma energy is 3.88 eV (3.8 across c and 4.1 along c). The mean ε₁ first rises through zero at 0.70 eV, but with an ε₂ of 31 that is too damped to count as a plasmon. The lowest zero that is sharp, or has little loss, is the plasmon at 19.04 eV.", "Up to 8 eV, the mean ε₂ of the transitions between bands has a local peak of 37 at 1.2 eV. It is already over 1 at 0.3 eV, the lowest energy that is looked at, so no onset is given. A clear window, in which it stays under 1 just above the plasmon, is looked for only where the plasmon lies under 5 eV.", "At 633 nm, by axis, ε is −0.48 + 22i across c and 5.9 + 30i along c.", "The absorption of a small sphere of it in water has no strong, clear peak between 0.5 and 5 eV, but rises to 52 μm² per μm³ by 5 eV. The sphere's plasmon needs ε₁ near −3.5 and a small ε₂.", "From 2.45 eV to 3.34 eV, ε₁ is negative for one polarisation and positive for another, and that is the widest of several such stretches. But to count as hyperbolic it has to be larger in size than ε₂ in both, and no such range is 0.05 eV wide. Within that stretch it comes nearest at 2.80 eV, where ε is 3.8 + 16i across c and −2.5 + 17i along c."]}, "run_times": {"this_property": ["r²SCAN single point with independent-particle optics (10 atoms, 448 k-points, 70 empty bands): 26 min on 4 vCPUs (Intel Xeon)."]}}